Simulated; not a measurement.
{"formula": "SnP2O6", "space_group": "C222_1", "property": "electric field gradients and quadrupole couplings", "method": {"name": "r²SCAN", "program": "dft", "known_error": "In our tests on 74 crystals, 83 quadrupole couplings of various elements lay typically 10% from the measured ones, and within 25% four times in five, though small ones can be far off."}, "notes": ["The gradients are for atoms at rest. Vzz is the tensor's principal value of largest size. A coupling is the size of eQVzz/h, for the isotope's tabulated quadrupole moment Q (Stone, IAEA, INDC(NDS)-0833, 2021). A site's number counts its element's sites in the structure's order.", "Spin–orbit coupling is left out, which can move the gradients at and beside Sn. In our tests it moved some heavy elements' by next to nothing, and Bi's in Bi₂Se₃ by over half.", "The remaining notes are on the crystal's structure and ground state.", "The gap in r²SCAN is typically 20 to 30% too narrow, by our tests."], "caution": "Some of these results are doubtful; see the notes after them.", "structure": {"cell": {"a": 9.207, "b": 11.366, "c": 11.266}, "sites": [["Sn", "8c", 0.1802, 0.2219, 0.0531], ["P", "4a", 0.9145, 0, 0], ["P", "4b", 0, 0.4003, 0.25], ["P", "8c", 0.2169, 0.4238, 0.8123], ["O", "8c", 0.0051, 0.1132, 0.4885], ["O", "8c", 0.0236, 0.3351, 0.1365], ["O", "8c", 0.1137, 0.3597, 0.8898], ["O", "8c", 0.1342, 0.4856, 0.2744], ["O", "8c", 0.1778, 0.1412, 0.2363], ["O", "8c", 0.1911, 0.0188, 0.6101]], "relaxed_in": "r²SCAN", "starting_structure": "a calculated one from the Alexandria database"}, "values": {"sites": {"Sn": {"Vzz_1e21_V_per_m2": -18.0, "asymmetry": 0.2}, "P1": {"Vzz_1e21_V_per_m2": -5.4, "asymmetry": 0.71}, "P2": {"Vzz_1e21_V_per_m2": -5.93, "asymmetry": 0.81}, "P3": {"Vzz_1e21_V_per_m2": -8.11, "asymmetry": 0.5}, "O1": {"Vzz_1e21_V_per_m2": 10.5, "asymmetry": 0.14, "Vzz_axis": "towards a neighbouring P", "isotope": "17O", "quadrupole_coupling_size_MHz": 6.49, "highest_NQR_line_MHz": 1.94}, "O2": {"Vzz_1e21_V_per_m2": 10.3, "asymmetry": 0.31, "Vzz_axis": "towards a neighbouring P", "isotope": "17O", "quadrupole_coupling_size_MHz": 6.38, "highest_NQR_line_MHz": 1.88}, "O3": {"Vzz_1e21_V_per_m2": 8.1, "asymmetry": 0.35, "Vzz_axis": "towards a neighbouring P", "isotope": "17O", "quadrupole_coupling_size_MHz": 5.01, "highest_NQR_line_MHz": 1.47}, "O4": {"Vzz_1e21_V_per_m2": 13.3, "asymmetry": 0.4, "Vzz_axis": "at 25° to its shortest bond (to P)", "isotope": "17O", "quadrupole_coupling_size_MHz": 8.25, "highest_NQR_line_MHz": 2.4}, "O5": {"Vzz_1e21_V_per_m2": 9.05, "asymmetry": 0.24, "Vzz_axis": "towards a neighbouring P", "isotope": "17O", "quadrupole_coupling_size_MHz": 5.6, "highest_NQR_line_MHz": 1.66}, "O6": {"Vzz_1e21_V_per_m2": 13.2, "asymmetry": 0.51, "Vzz_axis": "at 24° to its shortest bond (to P)", "isotope": "17O", "quadrupole_coupling_size_MHz": 8.17, "highest_NQR_line_MHz": 2.34}}}, "ground_state": {"method": "r²SCAN", "program": "dft", "energy_above_hull_meV_per_atom": 30, "magnetic_order": "none"}, "notes_on_the_results": {"notes": ["By Löwdin's projections, O1's p orbital along the axis of Vzz holds 1.52 electrons, and the two across it 1.79 each on average; O4's p orbital along the axis of Vzz holds 1.47 electrons, and the two across it 1.80 each on average; O6's p orbital along the axis of Vzz holds 1.48 electrons, and the two across it 1.80 each on average. These counts move charge from anions to cations, so they compare only between sites with like neighbours, and to about 0.03 electron. In our tests such counts followed large changes of a gradient, but not always those of about 10%.", "Where the asymmetry is near 1, Vzz's sign and axis say little.", "The remaining notes are on the crystal's structure and ground state.", "Another structure of this formula, one from the Materials Project in space group Pbca, lies 16 meV per atom below the crystal."]}, "run_times": {"this_property": ["r²SCAN single point with electric field gradients (36 atoms, 72 k-points): 19 s on 16 vCPUs (Intel Xeon).", "r²SCAN single point (36 atoms, 72 k-points): 43 s on 16 vCPUs (Intel Xeon).", "Together these used 17 vCPU-minutes."]}}